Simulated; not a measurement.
{"formula": "Cu2B2SeS3", "space_group": "C2", "property": "point defect", "of": {"defect": "B vacancy"}, "method": {"name": "r²SCAN supercell at one k-point, searched from several starting structures in PBEsol, corrected for its size, and set against HSE06's band edges", "program": "VASP 6.6.1, with our DFT code for the band edges and the permittivity, and pydefect 0.10.1 for the correction", "known_error": "This sort of defect wasn't checked systematically, but donors' levels deeper than 0.1 eV were 0.4 eV from measured ones on average, and anion vacancies' 0.6 eV; formation energies were 0.5 eV off for Schottky and Frenkel pairs, nearly all in halides, and a like calculation of neutral oxygen vacancies was 0.8 eV off."}, "notes": ["Charges from +3 to −3 were calculated, in a supercell of 64 atoms whose images lie 10.2 Å apart. There, at one mean-value k-point, away from Γ, VASP relaxed 46 defect structures with PBEsol, and then, with r²SCAN, the best at each charge that the defect held. A relaxation stops, often at its first step in the second functional, once it is predicted to gain under 4 meV more in the first or 8 meV in the second, and that gain is counted. One that runs out of steps may have up to 50 meV left. The size correction (after Kumagai and Oba) uses a static permittivity of 9.2 to 9.5 by axis.", "At a charge of −1 or above, the vacancy's holes can bond the anions around it in many ways. So further starting structures brought those anions together, or moved one towards the empty site. The most promising new structures, if any, were also relaxed in r²SCAN, and count where it finds them clearly lower. A still lower one isn't ruled out.", "The remaining notes are on the crystal's structure and ground state.", "r²SCAN puts Cu's and Ag's filled d levels too high, so such a compound's gap is typically 0.6 to 1.1 eV too narrow, and can close."], "caution": "Some of these results are doubtful; see the notes after them.", "structure": {"cell": {"a": 10.436, "b": 5.014, "c": 5.116, "beta": 118.37}, "sites": [["Cu", "4c", 0.1335, 0, 0.8728], ["B", "4c", 0.1283, 0.5226, 0.3879], ["Se", "2a", 0, 0.3104, 0], ["S", "2b", 0, 0.7168, 0.5], ["S", "4c", 0.2499, 0.7674, 0.3059]], "relaxed_in": "r²SCAN", "starting_structure": "a calculated one from the Open Quantum Materials Database"}, "values": {"host_band_gap_eV": 2.57, "stable_charges": null, "transition_levels": [{"charges": "+1/0", "above_valence_band_eV": null, "below_conduction_band_eV": null}, {"charges": "0/-1", "above_valence_band_eV": null, "below_conduction_band_eV": null}, {"charges": "-1/-2", "above_valence_band_eV": null, "below_conduction_band_eV": null}, {"charges": "-2/-3", "above_valence_band_eV": null, "below_conduction_band_eV": null}], "formation_energy_with_fermi_level_at_valence_band_top_eV": {"+1": null, "0": null, "-1": null, "-2": 4.05, "-3": 5.02}, "formation_energy_with_fermi_level_in_mid_gap_eV": null, "growth_for_these_energies": {"favours_the_defect": "most", "chemical_potentials_from_elements_at_0_K_eV": {"B": -0.38}, "in_equilibrium_with": ["the phases into which the crystal would decompose, in its place", "solid BS from our own calculations", "solid B₂S₃ from our own calculations"]}, "opposite_growth": {"chemical_potentials_from_elements_at_0_K_eV": {"B": -0.3}, "in_equilibrium_with": ["the phases into which the crystal would decompose, in its place", "solid CuBS₂ from the Materials Project", "solid CuB₄S₂ from our own calculations"], "adds_to_formation_energy_eV": 0.08}, "unpaired_electrons": {"+1": 0, "0": 1, "-1": 0, "-2": 1, "-3": 0}}, "ground_state": {"method": "r²SCAN", "program": "our DFT code", "energy_above_hull_meV_per_atom": 21, "magnetic_order": "none"}, "notes_on_the_results": {"notes": ["Aligned by the mean electrostatic potential, HSE06's valence-band top lies 0.67 eV below r²SCAN's, and its conduction-band bottom 0.08 eV above r²SCAN's, whose gap is 1.82 eV with the supercell's settings. Unless it is said below, a deep level stays put while those edges move, so its depth changes by that edge's shift.", "At a charge of −2 the hole has a wide orbital made of the band's own states, so that hole's energy is counted from the valence-band top, and moves with it from r²SCAN to HSE06.", "At a charge of −3, its 3 nearest S (at first 1.95 Å away) move about 0.1 Å outwards, and its nearest Se (at first 2.08 Å away) moves by under 0.05 Å on average. At a charge of −2, with one unpaired electron, its 3 nearest S (at first 1.95 Å away) move about 0.1 Å outwards, and its nearest Se (at first 2.08 Å away) moves about 0.05 Å outwards. At a charge of 0, with one unpaired electron and 59% of the atoms' spin on one Se, one S and two Cu, its 3 nearest S (at first 1.95 Å away) move about 0.1 Å outwards, and its nearest Se (at first 2.08 Å away) moves about 0.55 Å inwards, and one S and one Se have formed a bond of 2.40 Å. At a charge of +1, one Se atom nearby moves 1.1 Å towards the site, and then has 1 Cu at 2.30 Å and 2 S at 2.39 Å.", "These energies put the crystal 21 meV per atom above its competing phases of other formulas, which is within the functional's error, so it is taken as level with them, which narrows the chemical potentials' range or fixes them.", "The following capture's numbers are only for information, and aren't settled, since the energy of one of its two charges isn't. At a charge of 0 the defect can capture an electron from the conduction-band bottom, which frees 1.42 eV. The atoms then move, by 8.3 amu^½ Å in mass-weighted distance, and give 1.36 eV to phonons, so the emission peaks at 0.06 eV. By the forces that set off that motion, the phonons' mean energy is 10 meV, and so the Huang–Rhys factor is 132. That makes the band 0.28 eV wide at half its height in the cold, and 0.63 eV at 300 K. The two states' parabolas cross 0.00 eV up, which is the classical barrier to capture without light. Any error in HSE06's gap passes into these energies. This capture is at the level (0/−1), 1.15 eV above the valence-band top and 1.42 eV below the conduction-band bottom. That isn't among the levels above, since the state at a charge of −1 seems to miss being stable by 0.33 eV (which isn't settled) where it comes nearest. In that state, its 3 nearest S (at first 1.95 Å away) move about 0.1 Å outwards, and its nearest Se (at first 2.08 Å away) moves about 0.05 Å outwards.", "This method gives each carrier all of its band edge's move from r²SCAN to HSE06, or none of it, though a carrier may really take a part. Carriers that several atoms near the defect share are given none, which may leave the calculated state too low at a charge of +2, +1 and 0. Carriers in a wide orbital are given all of it, which raises the calculated state by 4.0 eV at a charge of +3, 0.7 eV at +2 and 1.3 eV at −1, and may be too much. So the energy at a charge of +3, +2, +1, 0 or −1 turns on that, and isn't settled. That leaves the list of stable charges, the formation energy in mid-gap and the levels (+1/0), (0/−2) and (−2/−3) unsettled.", "The closed shell at a charge of −1 came out unstable beside a stable open one, from whose structure it wasn't started. So a lower form or spin of it may have been missed, and its energy and levels aren't settled. That charge may be the lowest in mid-gap, so the energy there isn't settled.", "These numbers aren't settled, and are only for information. The charges that came out stable are +1, 0, −2 and −3. With the Fermi level at the valence-band top, the formation energy came out at 5.26 eV at a charge of +3, 2.50 eV at +2, 2.04 eV at +1, 2.40 eV at 0 and 3.55 eV at −1. Counted from the valence-band top, the runs put the level (+1/0) at 0.36 eV, the level (0/−2) at 0.82 eV and the level (−2/−3) at 0.97 eV. In mid-gap the formation energy came out at 1.16 eV.", "With the Fermi level less than 0.90 eV below the conduction-band bottom its energy is below zero, so it would form until it had pushed the Fermi level back.", "The size correction reaches 2.2 eV, so the energy at a charge of −3 is less sure. Only the nearest neighbours are listed, so longer bonds may be left out. HSE06 often makes so wide a gap too narrow, by a few tenths of an eV or, in the widest, by over 2 eV, so levels may lie further from one edge or both than is given, and one just inside the true gap may be missed. The edges' error also passes into the formation energies of charged states, and of those with a shallow or localised carrier."]}, "run_times": {"this_property": ["Our DFT code, r²SCAN single point (8 atoms, 75 k-points): 9 s on 4 vCPUs (AMD EPYC).", "Our DFT code, HSE06 single point with band energies (8 atoms, 75 k-points, bands at 3 k-points): 45 s on 16 vCPUs (AMD EPYC).", "Our DFT code, r²SCAN single point with band energies (8 atoms, 180 k-points, bands at 4 k-points): 15 s on 4 vCPUs (AMD EPYC).", "Our DFT code, r²SCAN DFPT Γ-point phonons, permittivity and Born charges with their ground state (8 atoms, 128 k-points, further k-points of its own for the field's response): 28 s on 16 vCPUs (AMD EPYC).", "pydefect, finite-size charge corrections, 53 runs: 1 to 4 s each on 4 vCPUs, summing to 2.4 min.", "Its runs, timed or not, include those on the perfect crystal, and any on an element, but not those behind its hull of competing phases."]}}